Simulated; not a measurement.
{"step": "SiH3CH3* → SiH2CH3* + H*", "covered_by": "CH2CHCH2*, 6 in the cell, or 5.2 a nm²", "face": "NiSi₂(111)", "about": "Part of a network of reactions for the thermal atomic layer deposition of NiSi2 on itself. The slab was cut from the crystal at rev-vdW-DF2's lattice (a = 5.437 Å), and is 10.9 Å thick, with its lowest 50% of atoms held and Si outermost. In rev-vdW-DF2 it had the lowest surface energy of 18 endings of 9 low-index faces that aren't polar, each in its smallest cell, at chemical potentials midway between those of the film's equilibria with its two neighbouring solids. In rev-vdW-DF2's tests of this slab with Cl, CO and an adatom, a finer k-mesh than the energies' moved an energy of adsorption by up to 0.02 eV (2.5%), a wider cell (where the site was the same) by 0.009 eV (1.1%), and more held layers by 0.01 eV (1.2%), where the percentages are of those energies' mean size.", "method": "Plane-wave PAW DFT in our DFT code. rev-vdW-DF2 made the structures and vibrations, from starts that learned potentials proposed, and r²SCAN+rVV10, optB88-vdW and RPBE are single points on those structures. optB88-vdW is close kin to rev-vdW-DF2, so their agreement shows little. RPBE has no dispersion, so it binds large fragments too weakly, to the slab and to each other. A star marks what is adsorbed. Energies are electronic, with no zero-point energy unless they say so. PET-MAD ran with D3 dispersion. The slab is Ni36Si72, with its lowest 54 atoms held, in a cell of 1.15 nm² by 30 Å, with a dipole correction. Its k-mesh is 2×2 shifted for structures and 3×3 shifted for energies, which are extrapolated from a Gaussian smearing of 0.2 eV. Each energy had a search for lower electronic states. rev-vdW-DF2's also tested for a magnet, and the other methods have spin only where it found one. In a bond or a structure the slab's atoms are marked (s) and the layer's (l), and z is from the slab's highest atom under the layer alone. Atoms count as bonded within 1.22 times the sum of their covalent radii plus 0.1 Å, and hollows of different stacking aren't told apart. Wavenumbers are with the slab held still, so by the reduced mass the stretch of a bond to one of its atoms is too low, by up to about half where that atom is much the lighter. The layer is held still too, so the stretch of a heavy atom's bond to one of its light atoms can be several times too low. The layer's copies are spectators, and whatever the equation names is added to them. Every structure has that same count, which stay whole on the slab but are arranged anew, and its energy is taken against the layer alone, as its own search arranged it, which needn't be the lowest way. What is added can squeeze the spectators into the rest of a small cell, which can cost more than on a wide face at this coverage. Only a metal atom that is added, bare or in a complex, may bond to spectators, and not if one of its ligands is their like. Any other bond to one counts as another species, and so as another step. Whether such a layer would form, or last at a process's temperature, isn't tested here. Each reactant and product is at its lowest found, in a cell of its own with the whole layer. But SiH3CH3* was sought by landing the free molecule, so a lower form may lie behind a barrier. A path may pass through such a form, and the values still count from the given one.", "the_layer_alone_in_rev-vdW-DF2": {"copies_by_their_bonds": {"C to 1 Si": 4, "C to 1 Si (×3)": 2}, "it_rebuilds_the_face": "It moves atoms of the slab by up to about 0.9 Å."}, "search": "The learned potential PET-MAD began 18 scans and 40 guesses with the bonds half made, tried tops in 112 further arrangements of the spectators, and refined the lowest. DFT tried 1 of its lowest paths, and a lower one may exist. Moves between sites, of the spectators too, are taken to be faster than the step.", "known_errors": ["Against 15 barriers of small molecules on Ru, Rh, Ir and NiAl, derived from measurements (three are those of functionals that match molecular beams, one of them RPBE), the mean absolute error was 0.41 eV (46% of the mean size) in rev-vdW-DF2, 0.50 (55%) in r²SCAN+rVV10, 0.35 (39%) in optB88-vdW and 0.16 (18%) in RPBE. On average rev-vdW-DF2 put the 7 from the gas 0.56 eV (77%) too low, the 5 splittings on the surface 0.29 eV (31%) too low and the 3 recombinations 0.28 eV (22%) too high. In rev-vdW-DF2, 29 differences between them of over 0.2 eV (0.87 on average) were 58% off, and 86% had the right sign. So rev-vdW-DF2 missed our pass mark (0.2 eV and 25%, with differences under 50% off and 85% right in sign). RPBE met it. Trends between faces are barely tested. No measured case had a halogen, a precursor or a large ligand, or was on Mo or a silicide.", "That check is of clean faces. Among spectators only two values were checked, water's binding among O on Ru and CO's barrier to burning among O on Rh (with 0.44 of a layer, against the measured 0.5), and the mean absolute error was 0.18 eV (20% of the mean size) in rev-vdW-DF2, 0.33 (37%) in r²SCAN+rVV10, 0.18 (21%) in optB88-vdW and 0.27 (30%) in RPBE. These are too few for a pass.", "A lower arrangement may exist. A fragment that is no step's reactant has seldom had such a start.", "Of 161 random states and tops on covered faces, a search twice as long from another seed found one lower by over 0.1 eV for 29 (18%), by 1.12 eV at most, and only a higher one for 25. It found one for 1 of the 2 that had none.", "In 14 random cases with no spin in the narrower cells, VASP's r²SCAN+rVV10 gave the saddles' heights over their two ends within 0.008 eV of this program's on average (1.0% of their mean size), and 0.04 eV at worst."], "outcome": "The top is a saddle that was converged on DFT's forces, with a negative curvature along its mode. DFT relaxations from its two sides gave the structures before and after it. Those could stop at 0.05 eV/Å, so either may be a shelf and no true minimum.", "top_above_the_reactants_eV": {"covered": {"rev-vdW-DF2": 1.39, "r²SCAN+rVV10": 1.15, "optB88-vdW": 1.59, "RPBE": 2.18, "range": "1.03 eV, 65% of their mean size (0.44 eV without RPBE)"}, "clean": {"rev-vdW-DF2": 0.73, "r²SCAN+rVV10": 0.67, "optB88-vdW": 0.81, "RPBE": 0.88}}, "top_above_the_free_molecule_eV": {"covered": {"rev-vdW-DF2": 1.09, "r²SCAN+rVV10": 0.86, "optB88-vdW": 1.17, "RPBE": 2.32, "range": "1.46 eV, 107% of their mean size (0.31 eV without RPBE)", "signs": "agree"}, "clean": {"rev-vdW-DF2": 0.46, "r²SCAN+rVV10": 0.4, "optB88-vdW": 0.47, "RPBE": 1.02}}, "top_above_the_products_eV": {"covered": {"rev-vdW-DF2": 1.76, "r²SCAN+rVV10": 1.88, "optB88-vdW": 1.89, "RPBE": 1.69, "range": "0.20 eV, 11% of their mean size (0.13 eV without RPBE)"}, "clean": {"rev-vdW-DF2": 1.48, "r²SCAN+rVV10": 1.65, "optB88-vdW": 1.54, "RPBE": 1.49}}, "reaction_energy_eV": {"covered": {"rev-vdW-DF2": -0.37, "r²SCAN+rVV10": -0.73, "optB88-vdW": -0.3, "RPBE": 0.48, "range": "1.21 eV, 257% of their mean size (0.43 eV without RPBE)", "signs": "differ, but only by RPBE's"}, "clean": {"rev-vdW-DF2": -0.75, "r²SCAN+rVV10": -0.98, "optB88-vdW": -0.73, "RPBE": -0.61}}, "rise_of_the_top_from_the_clean_face_eV": {"rev-vdW-DF2": 0.63, "r²SCAN+rVV10": 0.46, "optB88-vdW": 0.71, "RPBE": 1.3, "range": "0.84 eV, 108% of their mean size (0.25 eV without RPBE)", "signs": "agree"}, "rates": {"about": "By transition-state theory, at kT/h over the highest in free energy of the top and the two sides, with no tunnelling, diffusion or count of equivalent paths. Where two fragments meet, a constant is per site, and is to be multiplied by both coverages. The adsorbate's atoms vibrate harmonically on a rigid slab, with imaginary modes and those under 50 cm⁻¹ raised to that, which understates the entropy of what is loosely bound. They leave out the layer's own vibrations and the entropy of its arrangements.", "°C": [200, 300, 400], "forward": {"rev-vdW-DF2_zero_point_change_to_the_top_eV": -0.06, "rev-vdW-DF2_prefactor_over_the_top_at_300_°C_per_s": "3.6e+10", "log10_rate_constant_per_s": {"rev-vdW-DF2": [-3.6, -1.1, 0.6], "r²SCAN+rVV10": [-1.1, 1.0, 2.4], "optB88-vdW": [-5.8, -3.0, -0.9], "RPBE": [-12.0, -8.1, -5.3], "range": [10.9, 9.1, 7.7], "range_without_RPBE": [4.7, 4.0, 3.3]}}, "backward": {"rev-vdW-DF2_zero_point_change_to_the_top_eV": -0.09, "rev-vdW-DF2_prefactor_over_the_top_at_300_°C_per_s": "1.2e+13", "log10_rate_constant_per_s": {"rev-vdW-DF2": [-4.8, -1.7, 0.6], "r²SCAN+rVV10": [-6.1, -2.7, -0.3], "optB88-vdW": [-6.2, -2.8, -0.4], "RPBE": [-4.1, -1.1, 1.1], "range": [2.1, 1.7, 1.5], "range_without_RPBE": [1.4, 1.1, 1.0]}}, "from_the_gas": {"about": "Of an ideal gas that is trapped at every collision, and then either leaves or takes this step, on 15 sites a nm². It assumes a free way to where the path begins, which may be a ready hole in the layer, so the real chance may be orders of magnitude lower.", "collisions_per_site_and_s_at_10_Pa": [12000.0, 11000.0, 10000.0], "log10_chance_per_collision_if_the_way_in_is_free": {"rev-vdW-DF2": [-15.5, -13.4, -11.9], "r²SCAN+rVV10": [-13.1, -11.4, -10.2], "optB88-vdW": [-16.4, -14.2, -12.6], "RPBE": [-28.7, -24.3, -21.1], "range": [15.6, 12.9, 10.9], "range_without_RPBE": [3.3, 2.8, 2.4]}}}, "in_rev-vdW-DF2": {"apart": {"SiH3CH3*": "it lies clear of the slab", "SiH2CH3*": "Si to 1 Si", "H*": "H to 1 Si"}, "along_the_path": {"before": {"eV_against_the_top_on_the_structures_mesh": -1.25, "parting_Si5–H6_Å": 1.5, "bonded": "it lies clear of the slab"}, "top": {"eV_against_the_top_on_the_structures_mesh": 0.0, "parting_Si5–H6_Å": 1.84, "bonded": "Si to 1 Si; H to 1 Si"}, "after": {"eV_against_the_top_on_the_structures_mesh": -0.72, "parting_Si5–H6_Å": 2.74, "bonded": "Si to 1 Si; H to 1 Ni and 1 Si"}}, "at_the_top": {"bonds_to_the_slab_Å": {"Si5–Si(s)": [2.62], "H6–Si(s)": [1.7]}, "own_bonds_Å": {"C1–H2": 1.1, "C1–H3": 1.1, "C1–H4": 1.1, "C1–Si5": 1.89, "Si5–H6": 1.84, "Si5–H7": 1.49, "Si5–H8": 1.49}, "bader_charge_e": -0.22, "bader_charges_e": {"C1": -0.71, "H2": 0.04, "H3": 0.02, "H4": 0.02, "Si5": 2.24, "H6": -0.54, "H7": -0.65, "H8": -0.64}, "work_function_eV": {"the_layer_alone": 3.99, "with_it": 3.79}, "wavenumbers_cm-1": "887i 112 123 166 189 208 220 400 601 648 665 725 817 870 895 1233 1340 1402 1412 2138 2175 2930 3013 3052", "to_the_nearest_spectators_Å": ["H8–H(l) 1.93", "H8–H(l) 2.03", "H7–H(l) 2.14"], "structure_Å": "C1 0.00 0.00 3.42; H2 1.10 0.03 3.50; H3 -0.40 0.51 4.31; H4 -0.34 -1.04 3.44; Si5 -0.67 1.01 1.97; H6 -0.27 -0.02 0.49; H7 -2.15 0.91 1.97; H8 -0.25 2.40 2.31; Si(s) -0.26 1.28 -0.60; H(l) 0.95 3.72 1.57; H(l) -0.98 4.11 1.50; H(l) -4.08 1.84 1.93"}}, "notes": ["In RPBE the reactant lies above the free molecule at this structure, so barriers and rates from that state mean little there."], "notes_on_the_results": {"doubts": ["SiH3CH3*, with the layer, moves an atom of the slab by about 0.92 Å, so it doesn't simply lie on the face as that was cut.", "SiH2CH3*, with the layer, moves an atom of the slab by about 1.07 Å, so it doesn't simply lie on the face as that was cut.", "H*, with the layer, moves an atom of the slab by about 1.35 Å, so it doesn't simply lie on the face as that was cut.", "The top, with the layer, moves an atom of the slab by about 1.1 Å, so it doesn't simply lie on the face as that was cut."]}, "run_times": ["a search for a fragment's layers with the learned potential PET-MAD (196 atoms): 9,263 s on 16 vCPUs (AMD EPYC).", "anneals by molecular dynamics, and relaxations with a learned potential, and not DFT (156 atoms): 119 s on one shared H100.", "relaxations with a learned potential, and not DFT (156 atoms): 1 s on one shared H100.", "rev-vdW-DF2 relaxation of a slab in our DFT code, 5 runs (156 atoms): 159 to 414 s each on 16 vCPUs (AMD EPYC).", "rev-vdW-DF2 single point on a slab in our DFT code, with a search for lower electronic states, 3 runs (156 to 164 atoms): 41 to 478 s each on 16 vCPUs (AMD EPYC).", "a search for a fragment's poses with the learned potential PET-MAD (116 atoms): 370 s on 16 vCPUs (AMD EPYC).", "a search for a step's saddles with the learned potential PET-MAD, 2 runs (116 to 164 atoms): 1,552 to 5,162 s each on 16 vCPUs (AMD EPYC).", "a search for a fragment's poses among spectators with the learned potential PET-MAD (164 atoms): 2,464 s on 16 vCPUs (Intel Xeon).", "rev-vdW-DF2 search for a saddle and its ends in our DFT code, with the learned potential PET-MAD choosing the steps (164 atoms): 587 s on 16 vCPUs (AMD EPYC).", "r²SCAN+rVV10 single point on a slab in our DFT code, with a search for lower electronic states, 2 runs (156 to 164 atoms): 225 to 301 s each on 16 vCPUs (AMD EPYC).", "optB88-vdW single point on a slab in our DFT code, with a search for lower electronic states, 2 runs (156 to 164 atoms): 101 to 218 s each on 16 vCPUs (AMD EPYC, Intel Xeon).", "RPBE single point on a slab in our DFT code, with a search for lower electronic states, 2 runs (156 to 164 atoms): 98 to 231 s each on 16 vCPUs (AMD EPYC, Intel Xeon).", "rev-vdW-DF2 force constants of an adsorbate by finite differences in our DFT code, 2 runs (164 atoms): 987 to 1,119 s each on 16 vCPUs (Intel Xeon)."]}